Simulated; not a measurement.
{"formula": "YSc4S5", "space_group": "Immm", "property": "orbital make-up of the electronic states", "method": {"name": "r²SCAN, with Löwdin's projections of the states", "program": "our DFT code", "known_error": "In our tests on 61 crystals, our DFT code and VASP agreed within 0.05 eV on a centre and 1 point on a share nine times in ten, but another choice of orbitals often changes a share by 10 to 60% of itself, and typically moves a centre by 0.1 eV, or by 0.3 for an early metal's d and 0.7 for a metal's p."}, "notes": ["Our DFT code projects the states on free atoms' orbitals, made orthogonal by Löwdin's method, and our own script averages over energy, so counts and shares are approximate.", "A shell's centre is the mean energy of the middle 80% of its filled states, over all its element's atoms, and its marks are the means around their 10% and 90% points. Its count includes its share of the bonds, so a formally empty shell has one too.", "Energies are from the Fermi level, and states are counted down to −17 eV. A shell may have gaps between its marks, so its centre is a mean and needn't be a level. Weight in a distant band can pull a mark far out, and the centre too.", "Densities of states are of both spins, and are converged to about 5%, except beside narrow peaks and in dips. Those at the Fermi level are averaged over about 0.1 eV, so beside a steep edge they take in its tail.", "The rest of the states lies in shells that aren't named, such as most elements' outer s, or in no orbital, as between the atoms. Most metals' empty p shells aren't projected on, so their neighbours' counts and shares take in part of that weight.", "The d shells of Y and Sc are wide enough to take in part of the neighbours' states, so their weight in the filled states and at the Fermi level can be too high."], "structure": {"cell": {"a": 3.724, "b": 5.295, "c": 18.661}, "sites": [["Y", "2a", 0, 0, 0], ["Sc", "4i", 0, 0, 0.203], ["Sc", "4i", 0, 0, 0.3993], ["S", "2d", 0.5, 0, 0.5], ["S", "4j", 0.5, 0, 0.1064], ["S", "4j", 0.5, 0, 0.3009]], "relaxed_in": "r²SCAN", "starting_structure": "a calculated one from the Alexandria database"}, "values": {"filled_shells": {"Y 4d": {"electrons_per_atom": 2.3, "centre_eV": null, "lower_mark_eV": null, "upper_mark_eV": -0.4}, "Sc 3d": {"electrons_per_atom": 2.0, "centre_eV": -3.53, "lower_mark_eV": null, "upper_mark_eV": -0.2}, "S 3p": {"electrons_per_atom": 4.7, "centre_eV": -5.65, "lower_mark_eV": -7.0, "upper_mark_eV": -4.6}}, "states_at_the_fermi_level_per_eV_per_atom": 0.51, "mean_states_per_eV_per_atom_in_ranges_from_the_fermi_level": {"−1.5 to 0 eV": 0.3, "−0.3 to 0 eV": 0.47, "0 to 0.3 eV": 0.57, "0 to 1.5 eV": 0.94}, "shares_at_the_fermi_level_percent": {"Sc 3d": 73, "Y 4d": 12, "S 3p": 7, "the rest": 8}, "states_at_the_fermi_level_per_eV_per_atom_of_its_element": {"Y 4d": 0.62, "Sc 3d": 0.93, "S 3p": 0.069}}, "ground_state": {"method": "r²SCAN", "program": "our DFT code", "energy_above_hull_meV_per_atom": 29, "magnetic_order": "none"}, "notes_on_the_results": {"notes": ["Part of Y 4d lies far down, among the s bands, which pull its lower mark down to −12.8 eV, and can pull its centre too, which comes out at −4.72 eV, so neither is given as a value.", "Part of Sc 3d lies far down, among the s bands, which pull its lower mark down to −9.8 eV, so that isn't given as a value.", "Within 1.5 eV of the Fermi level the density of states, per eV and atom and averaged over about 0.1 eV, is highest (1.63) at the upper end of that range. Within 1.5 eV of the Fermi level it is lowest (0.14) at the lower end of that range."]}, "run_times": {"this_property": ["Our DFT code, r²SCAN single point with density of states (10 atoms, 10×10×10 k-mesh, 18×18×18 k-mesh for the density of states): 46 s on 16 vCPUs (AMD EPYC)."]}}